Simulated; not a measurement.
{"material": "amorphous SiO₂/largely crystalline HfO₂ with an oxide layer of 75% Ge and 25% Al", "family": "dipole layers between amorphous silica and largely crystalline hafnia", "design": {"dopant": "Ge", "codopant": "Al", "share": 25}, "added_cations_1e14_per_cm2": {"Al": 1.81, "Ge": 5.44}, "method": "Learned potentials made this structure. NEP89 quenched the two films, and PET-MAD relaxed them, and then, with every mass set to 25 u, melted the middle of the stack at 5000 K, held it at 3200 K for 4.5 ps, cooled it to 1400 K in 9 ps and then to 100 K, and relaxed it. r²SCAN at 500 eV (PAW, Γ point, dipole correction) then relaxed it for up to 12 steps, towards 0.12 eV/Å. Atoms tagged 0 stayed where the potentials put them, and those tagged 2 moved as one body. The undoped stacks' and crystalline oxides' values were calculated beforehand in the DFT code, with the same PAW files. A threshold shift is the vacuum step of a blank, which is the same stack with a layer of HfO₂, less this stack's.", "check_against_measurements": "This method missed its check: for six elements, differences between mean shifts were 0.32 V off, where 0.25 was allowed and predicting no change gives 0.44. That supports a large change's direction, and not its size. The other quantities are unchecked. Measured with Al alone, in other stacks: +40 mV for each 10¹⁴/cm² (Suarez-Segovia et al., IEEE Electron Device Letters), and +0.12 V for 0.56 nm of its oxide (Zheng et al., IEEE Transactions on Electron Devices, 2022). No measured shift was compared for Ge.", "limits": "There is no silicon channel, gate metal or fixed charge, and the layer was put at the interface by hand. The potentials have no explicit long-range electrostatics. PET-MAD's energies favour large dipoles more than r²SCAN's do, so it probably exaggerates differences between layers. The slab's free faces can set its gap. The melt's height is fixed by an assumed volume for each oxide, which the added thickness mostly repeats.", "note": "This is one small glass. Its step scatters from glass to glass by 0.6 to 1.2 V, depending on the layer, so only the mean of many is a prediction. A state's shares are as the DFT code divides it among the atoms, and another division would give other shares.", "zero_of_the_shifts": "The blank only adds HfO₂ to HfO₂, which should shift nothing, yet its vacuum step lies 0.26 ± 0.05 V from that of the stack with no layer, for an unknown cause. So the zero of these shifts is unsure by about that much, and those from the blank were mostly more negative than the measured ones.", "threshold_shift_of_all_cells_V": {"mean": 0.017, "standard_error": 0.077, "cells": 126, "mean_from_the_stack_with_no_layer": 0.277}, "r2SCAN": {"vacuum_step_hafnia_less_silica_eV": -2.079, "slab_gap_eV": 4.318, "highest_filled_state_shares": {"Si": 0.0, "O": 0.95, "Hf": 0.05, "Al": 0.0, "Ge": 0.0}, "lowest_empty_state_shares": {"Si": 0.02, "O": 0.53, "Hf": 0.29, "Al": 0.01, "Ge": 0.15}, "threshold_shift_V": -0.225, "largest_force_left_eV_per_angstrom": 0.085, "dopants": {"Al": {"effective_coordination_number": 3.8, "oxygen_bond_angstrom": 1.763, "share_of_its_oxygens_on_Si": 0.5, "share_of_its_oxygens_on_Hf": 0.25}, "Ge": {"effective_coordination_number": 4.54, "oxygen_bond_angstrom": 1.803, "share_of_its_oxygens_on_Si": 0.23, "share_of_its_oxygens_on_Hf": 0.64}}, "Si_O_Si_bridges": 41, "oxygens_on_one_Si": 14, "O_O_bonds": 0}, "structure_from_the_learned_potentials": {"cell_angstrom": [10.5, 10.5, 29.0], "elements": "Si O Si Si Si O O Si O O Si O O O O O Si O Si O O O O Si O Si Si O O O O Si O O O Si Si Si O O O Si Si Si Si O Si O O O O O O Si O O Si O O O O O O O O O Si O O Si O O Hf Hf O O O O Hf O Hf O O O O O O O Hf O O O O Hf Hf O O O Hf Hf O O Hf Hf O O O Hf O O O O O O O Hf Hf O Hf O O O O O O O O Hf O Hf O Hf Hf O O Hf O Hf O Hf O Hf Hf O O O Al Ge O Ge O Ge Ge O O O Al O O O O O O O Ge Ge O", "tags": "00010100000110000111010101100011010000111011011010101100001101001110101121222121112211121121222212212221221122112221221111221112121121122122111111111111111111111111111", "positions_angstrom": [[4.517, 4.554, 6.215], [3.075, 4.313, 6.909], [4.161, 9.939, 6.232], [7.597, 3.938, 18.897], [8.043, 7.101, 6.298], [4.021, 0.769, 10.307], [4.951, 3.144, 5.559], [3.866, 0.668, 8.713], [1.1, 3.578, 8.575], [8.564, 9.489, 8.664], [5.426, 1.963, 6.576], [9.383, 0.643, 10.716], [7.85, 9.484, 15.919], [9.339, 2.092, 8.304], [1.422, 2.11, 6.468], [8.844, 5.83, 5.702], [1.598, 0.598, 7.049], [7.497, 0.492, 13.164], [2.947, 1.484, 11.306], [7.577, 9.307, 11.077], [9.036, 8.365, 6.36], [6.099, 5.65, 12.329], [6.899, 2.22, 7.141], [0.471, 6.947, 14.759], [2.257, 0.732, 8.527], [5.071, 6.134, 11.181], [8.975, 9.621, 10.286], [7.51, 6.721, 7.796], [4.508, 1.939, 7.93], [8.569, 0.456, 6.407], [2.412, 8.906, 12.056], [0.75, 8.848, 12.244], [5.689, 4.797, 7.322], [4.67, 7.702, 11.219], [2.621, 10.382, 6.013], [6.006, 6.187, 8.094], [9.541, 4.578, 6.417], [8.461, 1.982, 6.922], [3.587, 5.484, 11.502], [5.682, 5.935, 9.674], [10.282, 8.722, 10.873], [9.264, 9.726, 7.197], [2.563, 4.351, 11.984], [4.028, 8.662, 12.347], [1.624, 3.633, 7.022], [1.409, 1.081, 11.004], [0.016, 1.029, 11.816], [5.227, 0.574, 5.761], [6.924, 8.508, 13.491], [0.638, 4.596, 6.158], [0.969, 4.701, 11.969], [5.017, 7.252, 7.374], [0.206, 10.28, 12.875], [6.765, 9.731, 12.43], [9.304, 4.631, 8.051], [4.519, 5.859, 5.224], [5.155, 7.275, 5.747], [0.322, 10.137, 7.241], [7.418, 4.305, 14.975], [3.293, 1.185, 12.837], [6.736, 7.377, 5.363], [9.767, 5.85, 14.839], [4.384, 8.617, 5.326], [4.37, 9.854, 7.872], [0.435, 7.64, 13.273], [9.626, 3.67, 10.443], [9.993, 3.959, 11.985], [8.979, 3.137, 5.9], [5.138, 9.893, 12.299], [10.008, 3.449, 8.936], [2.976, 3.087, 11.076], [8.797, 4.752, 12.673], [3.708, 2.915, 22.255], [1.944, 6.759, 19.549], [8.951, 1.504, 21.77], [3.71, 1.543, 23.73], [1.961, 4.033, 21.953], [7.071, 2.778, 20.061], [0.209, 2.918, 22.251], [1.1, 1.904, 17.835], [7.065, 8.99, 17.629], [0.095, 5.8, 18.742], [5.457, 1.504, 21.769], [3.706, 6.803, 23.701], [0.222, 3.886, 16.462], [10.207, 0.088, 19.704], [7.239, 0.317, 18.955], [1.963, 9.29, 21.941], [5.464, 7.224, 19.643], [3.621, 7.914, 20.163], [7.209, 4.363, 23.774], [0.287, 7.846, 20.159], [3.705, 4.361, 23.776], [0.212, 8.173, 22.222], [5.457, 5.511, 23.339], [8.957, 4.03, 21.959], [5.291, 9.298, 18.716], [3.714, 9.599, 23.76], [8.961, 0.248, 23.347], [8.776, 1.41, 19.676], [5.456, 4.031, 21.964], [0.211, 4.363, 23.768], [7.211, 8.169, 22.226], [3.153, 4.804, 15.508], [0.208, 6.803, 23.693], [5.454, 6.758, 21.747], [2.629, 3.998, 17.226], [9.056, 6.938, 19.545], [5.466, 9.288, 21.944], [1.961, 6.763, 21.743], [1.406, 9.698, 17.98], [3.909, 2.596, 20.109], [7.206, 1.545, 23.731], [0.213, 9.6, 23.76], [0.21, 1.544, 23.721], [0.777, 3.944, 18.49], [3.713, 8.17, 22.223], [7.206, 6.803, 23.702], [5.205, 0.904, 19.66], [3.349, 0.096, 19.362], [8.369, 5.271, 17.069], [1.416, 1.755, 14.938], [8.953, 6.759, 21.744], [7.215, 9.6, 23.765], [6.328, 4.089, 17.855], [2.337, 4.786, 19.479], [9.9, 0.357, 16.414], [1.96, 5.511, 23.332], [9.114, 8.478, 18.04], [7.206, 2.917, 22.257], [0.344, 2.679, 20.112], [8.052, 0.721, 15.039], [8.958, 5.511, 23.334], [1.886, 6.215, 15.061], [7.306, 8.027, 20.09], [5.464, 0.249, 23.348], [1.964, 1.506, 21.768], [4.156, 3.91, 18.604], [8.961, 9.288, 21.942], [1.964, 0.249, 23.346], [5.365, 8.71, 16.271], [1.462, 0.88, 19.562], [3.465, 9.211, 17.699], [6.575, 6.975, 17.807], [0.309, 8.178, 15.822], [4.897, 1.948, 17.955], [2.842, 2.18, 14.126], [0.291, 1.983, 16.182], [6.376, 1.268, 15.788], [6.62, 5.507, 16.553], [2.784, 7.356, 17.819], [4.741, 1.436, 16.27], [10.429, 9.269, 17.106], [8.909, 3.03, 18.421], [7.939, 5.269, 19.708], [9.18, 2.467, 15.387], [7.36, 5.372, 13.504], [2.824, 3.932, 13.581], [4.831, 5.378, 16.273], [10.203, 2.426, 12.585], [3.591, 0.152, 16.284], [6.713, 6.551, 14.963], [4.843, 5.448, 19.487], [4.053, 2.714, 15.304], [9.123, 4.397, 15.699], [5.748, 8.03, 14.706], [4.201, 7.962, 13.838]]}, "structure_after_r2SCAN": {"cell_angstrom": [10.5, 10.5, 29.0], "elements": "Si O Si Si Si O O Si O O Si O O O O O Si O Si O O O O Si O Si Si O O O O Si O O O Si Si Si O O O Si Si Si Si O Si O O O O O O Si O O Si O O O O O O O O O Si O O Si O O Hf Hf O O O O Hf O Hf O O O O O O O Hf O O O O Hf Hf O O O Hf Hf O O Hf Hf O O O Hf O O O O O O O Hf Hf O Hf O O O O O O O O Hf O Hf O Hf Hf O O Hf O Hf O Hf O Hf Hf O O O Al Ge O Ge O Ge Ge O O O Al O O O O O O O Ge Ge O", "tags": "00010100000110000111010101100011010000111011011010101100001101001110101121222121112211121121222212212221221122112221221111221112121121122122111111111111111111111111111", "positions_angstrom": [[4.517, 4.554, 6.215], [3.075, 4.313, 6.909], [4.161, 9.939, 6.232], [7.86, 4.054, 18.791], [8.043, 7.101, 6.298], [4.04, 0.788, 10.296], [4.951, 3.144, 5.559], [3.866, 0.668, 8.713], [1.1, 3.578, 8.575], [8.564, 9.489, 8.664], [5.426, 1.963, 6.576], [9.431, 0.656, 10.681], [8.049, 9.557, 15.785], [9.339, 2.092, 8.304], [1.422, 2.11, 6.468], [8.844, 5.83, 5.702], [1.598, 0.598, 7.049], [7.62, 0.54, 13.057], [2.986, 1.545, 11.274], [7.658, 9.294, 11.04], [9.036, 8.365, 6.36], [6.054, 5.649, 12.324], [6.899, 2.22, 7.141], [0.64, 7.004, 14.665], [2.257, 0.732, 8.527], [5.056, 6.169, 11.157], [9.04, 9.633, 10.252], [7.51, 6.721, 7.796], [4.508, 1.939, 7.93], [8.569, 0.456, 6.407], [2.501, 9.017, 11.983], [0.845, 8.902, 12.171], [5.689, 4.797, 7.322], [4.732, 7.753, 11.196], [2.621, 10.382, 6.013], [6.006, 6.187, 8.094], [9.541, 4.578, 6.417], [8.461, 1.982, 6.922], [3.541, 5.578, 11.442], [5.68, 5.939, 9.668], [10.372, 8.76, 10.81], [9.264, 9.726, 7.197], [2.576, 4.396, 11.932], [4.106, 8.754, 12.294], [1.624, 3.633, 7.022], [1.438, 1.164, 11.004], [0.042, 1.057, 11.792], [5.227, 0.574, 5.761], [7.022, 8.556, 13.426], [0.638, 4.596, 6.158], [0.97, 4.682, 11.955], [5.017, 7.252, 7.374], [0.246, 10.3, 12.84], [6.863, 9.776, 12.368], [9.304, 4.631, 8.051], [4.519, 5.859, 5.224], [5.155, 7.275, 5.747], [0.322, 10.137, 7.241], [7.536, 4.401, 14.977], [3.389, 1.237, 12.782], [6.736, 7.377, 5.363], [9.93, 5.919, 14.728], [4.384, 8.617, 5.326], [4.37, 9.854, 7.872], [0.594, 7.663, 13.17], [9.622, 3.656, 10.441], [9.986, 3.959, 11.974], [8.979, 3.137, 5.9], [5.241, 9.958, 12.248], [10.008, 3.449, 8.936], [3.023, 3.146, 11.019], [8.79, 4.767, 12.645], [3.975, 3.013, 22.106], [2.195, 6.865, 19.402], [9.218, 1.602, 21.621], [3.977, 1.641, 23.581], [2.228, 4.131, 21.804], [7.358, 2.871, 19.934], [0.476, 3.017, 22.102], [1.275, 1.996, 17.713], [7.304, 9.094, 17.516], [0.342, 5.912, 18.6], [5.724, 1.603, 21.62], [3.973, 6.901, 23.552], [0.418, 3.985, 16.328], [10.478, 0.187, 19.61], [7.512, 0.436, 18.802], [2.23, 9.388, 21.792], [5.706, 7.313, 19.508], [3.869, 8.021, 20.02], [7.476, 4.462, 23.625], [0.541, 7.952, 20.012], [3.972, 4.459, 23.626], [0.478, 8.271, 22.072], [5.724, 5.609, 23.19], [9.224, 4.128, 21.81], [5.54, 9.432, 18.601], [3.981, 9.697, 23.61], [9.228, 0.347, 23.198], [9.058, 1.511, 19.525], [5.723, 4.129, 21.814], [0.478, 4.461, 23.619], [7.478, 8.268, 22.077], [3.332, 4.875, 15.405], [0.475, 6.901, 23.544], [5.721, 6.856, 21.598], [2.804, 4.039, 17.087], [9.31, 7.04, 19.401], [5.733, 9.386, 21.795], [2.228, 6.861, 21.594], [1.648, 9.793, 17.837], [4.19, 2.729, 19.949], [7.473, 1.643, 23.582], [0.48, 9.699, 23.61], [0.477, 1.642, 23.572], [1.007, 4.054, 18.35], [3.98, 8.269, 22.074], [7.473, 6.901, 23.553], [5.468, 1.029, 19.498], [3.605, 0.224, 19.208], [8.581, 5.396, 16.985], [1.553, 1.817, 14.838], [9.22, 6.858, 21.595], [7.482, 9.698, 23.616], [6.581, 4.167, 17.776], [2.584, 4.902, 19.312], [10.088, 0.442, 16.312], [2.227, 5.609, 23.183], [9.349, 8.586, 17.914], [7.473, 3.015, 22.107], [0.609, 2.784, 19.981], [8.272, 0.777, 14.896], [9.225, 5.609, 23.185], [2.052, 6.272, 14.976], [7.561, 8.134, 19.937], [5.73, 0.347, 23.199], [2.231, 1.605, 21.619], [4.406, 4.045, 18.414], [9.228, 9.386, 21.793], [2.231, 0.347, 23.196], [5.536, 8.812, 16.191], [1.722, 0.988, 19.426], [3.725, 9.325, 17.556], [6.783, 7.074, 17.671], [0.512, 8.26, 15.698], [5.147, 2.056, 17.794], [2.989, 2.246, 14.066], [0.446, 2.092, 16.086], [6.606, 1.339, 15.644], [6.808, 5.575, 16.476], [3.062, 7.461, 17.681], [4.975, 1.534, 16.12], [10.664, 9.367, 16.976], [9.185, 3.172, 18.308], [8.17, 5.382, 19.614], [9.318, 2.568, 15.325], [7.352, 5.388, 13.461], [2.911, 3.988, 13.51], [4.987, 5.35, 16.324], [10.17, 2.427, 12.584], [3.801, 0.272, 16.137], [6.732, 6.586, 14.865], [5.084, 5.543, 19.377], [4.269, 2.806, 15.153], [9.294, 4.492, 15.616], [5.839, 8.109, 14.627], [4.271, 8.073, 13.799]]}, "run_times": ["melt and quench of 2 cells with the learned potential PET-MAD, 64 runs (167 atoms): 1,915 to 5,042 s each on 4 vCPUs (AMD EPYC, Intel Xeon).", "r²SCAN relaxation, 128 runs (167 atoms): 102 to 1,306 s each on 16 vCPUs (AMD EPYC, Intel Xeon).", "HSE06 single point, 4 runs (167 atoms): 376 to 426 s each on 16 vCPUs (AMD EPYC)."]}